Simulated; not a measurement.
{"material": "amorphous SiO₂/largely crystalline HfO₂ with an oxide layer of 75% Sr and 25% La", "family": "dipole layers between amorphous silica and largely crystalline hafnia", "design": {"dopant": "La", "codopant": "Sr", "share": 75}, "added_cations_1e14_per_cm2": {"La": 1.81, "Sr": 5.44}, "method": "Learned potentials made this structure. NEP89 quenched the two films, and PET-MAD relaxed them, and then, with every mass set to 25 u, melted the middle of the stack at 5000 K, held it at 3200 K for 4.5 ps, cooled it to 1400 K in 9 ps and then to 100 K, and relaxed it. r²SCAN at 500 eV (PAW, Γ point, dipole correction) then relaxed it for up to 12 steps, towards 0.12 eV/Å. Atoms tagged 0 stayed where the potentials put them, and those tagged 2 moved as one body. The undoped stacks' and crystalline oxides' values were calculated beforehand in the DFT code, with the same PAW files. A threshold shift is the vacuum step of a blank, which is the same stack with a layer of HfO₂, less this stack's.", "check_against_measurements": "This method missed its check: for six elements, differences between mean shifts were 0.32 V off, where 0.25 was allowed and predicting no change gives 0.44. That supports a large change's direction, and not its size. The other quantities are unchecked. Measured with Sr alone, in other stacks: the most negative of five caps of unknown dose (Kirsch et al., Applied Physics Letters, 2008), whose shifts were 0.25 to 0.6 V in size (Sivasubramani et al., VLSI Symposium 2007).", "limits": "There is no silicon channel, gate metal or fixed charge, and the layer was put at the interface by hand. The potentials have no explicit long-range electrostatics. PET-MAD's energies favour large dipoles more than r²SCAN's do, so it probably exaggerates differences between layers. The slab's free faces can set its gap. The melt's height is fixed by an assumed volume for each oxide, which the added thickness mostly repeats.", "note": "This is one small glass. Its step scatters from glass to glass by 0.6 to 1.2 V, depending on the layer, so only the mean of many is a prediction. A state's shares are as the DFT code divides it among the atoms, and another division would give other shares.", "zero_of_the_shifts": "The blank only adds HfO₂ to HfO₂, which should shift nothing, yet its vacuum step lies 0.26 ± 0.05 V from that of the stack with no layer, for an unknown cause. So the zero of these shifts is unsure by about that much, and those from the blank were mostly more negative than the measured ones.", "threshold_shift_of_all_cells_V": {"mean": -1.017, "standard_error": 0.077, "cells": 128, "mean_from_the_stack_with_no_layer": -0.752}, "r2SCAN": {"vacuum_step_hafnia_less_silica_eV": -0.477, "slab_gap_eV": 4.051, "highest_filled_state_shares": {"Si": 0.0, "O": 0.95, "Hf": 0.04, "La": 0.0, "Sr": 0.0}, "lowest_empty_state_shares": {"Si": 0.01, "O": 0.51, "Hf": 0.36, "La": 0.07, "Sr": 0.05}, "threshold_shift_V": -0.919, "largest_force_left_eV_per_angstrom": 0.351, "dopants": {"La": {"effective_coordination_number": 6.38, "oxygen_bond_angstrom": 2.496, "share_of_its_oxygens_on_Si": 0.31, "share_of_its_oxygens_on_Hf": 0.77}, "Sr": {"effective_coordination_number": 5.78, "oxygen_bond_angstrom": 2.561, "share_of_its_oxygens_on_Si": 0.33, "share_of_its_oxygens_on_Hf": 0.75}}, "Si_O_Si_bridges": 42, "oxygens_on_one_Si": 12, "O_O_bonds": 0}, "structure_from_the_learned_potentials": {"cell_angstrom": [10.5, 10.5, 29.0], "elements": "Si O O Si O O O O O O O O O O Si O O O O Si O Si O Si O O O Si O O Si O Si Si O O O O O Si O O Si Si Si Si Si O O O O O O Si Si O O O Si Si Si Si O O O O O O Si Si O O O O Hf O O Hf Hf O O Hf O O O O O Hf Hf O O Hf Hf O O Hf O O O O O Hf O O O Hf Hf Hf O O Hf O O O Hf O O O O O O O O Hf O Hf Hf Hf Hf O O O O O O O O Hf Hf Hf Hf O O O La O O Sr Sr O O Sr O O O La O Sr O Sr Sr", "tags": "10011111001101001000000010101101100110010001010000011001001111001111100122122122222111111222112121112121222112121222112211221121211122121222111111111111111111111", "positions_angstrom": [[5.461, 5.04, 9.8], [6.033, 1.217, 6.252], [3.886, 8.082, 8.568], [3.092, 3.226, 10.897], [0.777, 8.411, 14.684], [3.142, 9.316, 14.208], [10.171, 0.628, 9.751], [8.127, 2.41, 11.748], [4.447, 2.524, 7.978], [1.002, 2.716, 5.215], [3.364, 2.587, 12.34], [6.789, 4.244, 10.218], [8.086, 0.843, 7.937], [1.704, 7.921, 9.824], [3.244, 1.565, 8.508], [6.092, 9.52, 7.784], [1.643, 3.888, 10.874], [9.304, 9.105, 7.986], [6.905, 5.936, 5.98], [1.547, 9.244, 5.818], [5.449, 5.414, 8.23], [9.769, 4.477, 8.447], [0.288, 3.91, 7.347], [2.596, 6.413, 5.942], [6.364, 0.593, 12.16], [10.462, 9.365, 5.539], [7.925, 9.893, 10.149], [6.982, 0.121, 6.954], [3.995, 5.206, 12.881], [4.153, 4.16, 10.168], [2.14, 1.703, 5.83], [6.62, 1.689, 9.854], [4.716, 6.491, 12.259], [4.805, 9.402, 8.755], [7.857, 9.764, 5.886], [8.947, 3.266, 9.268], [3.563, 7.62, 11.882], [8.753, 5.523, 7.757], [1.642, 5.239, 5.344], [1.575, 9.506, 13.78], [5.622, 3.816, 6.079], [9.032, 7.354, 5.923], [8.516, 5.862, 6.193], [6.635, 0.216, 10.577], [4.952, 2.414, 6.427], [7.106, 1.86, 12.984], [9.152, 8.893, 6.351], [4.192, 6.049, 5.922], [2.104, 0.169, 5.278], [2.278, 7.878, 5.236], [9.487, 4.816, 5.332], [2.897, 1.827, 10.049], [1.5, 9.081, 12.167], [5.515, 5.344, 6.595], [2.284, 7.912, 8.319], [5.292, 9.795, 10.284], [2.138, 6.531, 7.496], [2.01, 1.713, 7.466], [9.022, 10.404, 8.968], [1.998, 7.729, 11.402], [0.508, 5.045, 11.16], [7.665, 2.912, 10.211], [3.814, 0.082, 8.346], [1.738, 9.137, 7.422], [10.472, 5.329, 9.651], [6.134, 3.123, 13.335], [5.45, 6.301, 10.818], [6.386, 7.414, 15.948], [7.08, 7.233, 14.45], [0.465, 4.179, 5.757], [3.65, 2.209, 5.48], [7.732, 8.642, 14.141], [7.318, 10.122, 23.719], [2.07, 3.111, 23.736], [7.126, 4.76, 19.597], [2.07, 10.116, 23.724], [4.513, 6.608, 23.785], [5.634, 8.257, 19.446], [5.942, 3.111, 22.245], [9.757, 3.115, 23.782], [7.317, 3.118, 23.712], [0.697, 10.116, 22.252], [9.759, 6.618, 23.776], [6.822, 5.008, 17.65], [8.614, 3.273, 19.358], [1.114, 8.386, 18.06], [0.528, 10.367, 20.096], [6.855, 1.368, 19.342], [10.32, 4.722, 19.006], [2.07, 6.618, 23.735], [4.513, 3.106, 23.78], [0.699, 3.117, 22.261], [2.17, 6.868, 18.622], [0.668, 3.147, 20.191], [10.082, 4.866, 21.967], [3.866, 0.893, 16.51], [2.106, 8.364, 21.773], [4.589, 4.466, 15.685], [1.978, 0.233, 16.448], [0.359, 2.362, 17.716], [7.354, 8.365, 21.768], [0.38, 9.234, 16.452], [10.08, 8.367, 21.961], [3.971, 7.727, 18.54], [2.109, 4.868, 21.78], [8.612, 8.366, 23.35], [3.362, 1.358, 23.358], [10.208, 1.507, 19.432], [5.941, 6.429, 20.17], [7.356, 4.874, 21.763], [0.476, 1.877, 15.755], [4.513, 10.108, 23.783], [9.724, 0.319, 16.212], [9.759, 10.116, 23.775], [8.609, 1.366, 23.347], [7.353, 1.367, 21.761], [3.597, 2.518, 17.697], [7.154, 8.108, 18.312], [10.081, 1.369, 21.963], [4.826, 1.359, 21.961], [0.665, 6.435, 19.98], [2.038, 3.38, 15.256], [4.831, 4.862, 21.97], [3.362, 8.358, 23.358], [5.902, 3.108, 20.07], [4.268, 3.485, 13.974], [8.609, 4.866, 23.35], [2.94, 4.218, 16.778], [5.943, 10.112, 22.25], [8.683, 6.027, 19.252], [9.864, 5.337, 17.124], [8.052, 5.979, 14.898], [2.106, 1.371, 21.773], [4.829, 8.36, 21.967], [5.852, 10.214, 20.033], [7.319, 6.617, 23.729], [8.552, 0.423, 19.064], [0.7, 6.617, 22.258], [5.948, 6.612, 22.255], [3.365, 4.859, 23.363], [8.1, 6.518, 17.149], [6.435, 1.462, 17.442], [9.694, 3.082, 15.042], [2.039, 4.772, 18.576], [7.442, 9.972, 16.069], [4.312, 1.575, 14.74], [1.191, 6.392, 11.826], [3.195, 3.066, 20.059], [10.41, 5.299, 14.537], [9.185, 8.239, 16.8], [1.032, 0.541, 13.827], [0.078, 1.817, 11.783], [4.927, 9.748, 16.672], [7.649, 1.27, 14.341], [2.536, 6.294, 16.643], [4.115, 7.788, 15.802], [10.077, 4.404, 12.25], [9.437, 8.495, 19.575], [5.762, 7.025, 13.413], [3.974, 0.2, 12.491], [7.364, 3.325, 15.872]]}, "structure_after_r2SCAN": {"cell_angstrom": [10.5, 10.5, 29.0], "elements": "Si O O Si O O O O O O O O O O Si O O O O Si O Si O Si O O O Si O O Si O Si Si O O O O O Si O O Si Si Si Si Si O O O O O O Si Si O O O Si Si Si Si O O O O O O Si Si O O O O Hf O O Hf Hf O O Hf O O O O O Hf Hf O O Hf Hf O O Hf O O O O O Hf O O O Hf Hf Hf O O Hf O O O Hf O O O O O O O O Hf O Hf Hf Hf Hf O O O O O O O O Hf Hf Hf Hf O O O La O O Sr Sr O O Sr O O O La O Sr O Sr Sr", "tags": "10011111001101001000000010101101100110010001010000011001001111001111100122122122222111111222112121112121222112121222112211221121211122121222111111111111111111111", "positions_angstrom": [[5.58, 5.022, 9.789], [6.033, 1.217, 6.252], [3.886, 8.082, 8.568], [3.178, 3.321, 10.841], [0.725, 8.487, 14.542], [3.132, 9.325, 14.081], [10.226, 0.612, 9.687], [8.122, 2.529, 11.793], [4.447, 2.524, 7.978], [1.002, 2.716, 5.215], [3.167, 2.691, 12.315], [7.018, 4.421, 10.167], [8.086, 0.843, 7.937], [1.607, 7.923, 9.762], [3.244, 1.565, 8.508], [6.092, 9.52, 7.784], [2.032, 4.37, 10.555], [9.304, 9.105, 7.986], [6.905, 5.936, 5.98], [1.547, 9.244, 5.818], [5.449, 5.414, 8.23], [9.769, 4.477, 8.447], [0.288, 3.91, 7.347], [2.596, 6.413, 5.942], [6.354, 0.706, 12.135], [10.462, 9.365, 5.539], [7.942, 9.971, 10.165], [6.982, 0.121, 6.954], [3.925, 5.261, 12.746], [4.526, 3.91, 10.26], [2.14, 1.703, 5.83], [6.682, 1.79, 9.851], [4.616, 6.546, 12.102], [4.805, 9.402, 8.755], [7.857, 9.764, 5.886], [9.032, 3.232, 9.272], [3.46, 7.65, 11.73], [8.753, 5.523, 7.757], [1.642, 5.239, 5.344], [1.573, 9.547, 13.664], [5.622, 3.816, 6.079], [9.032, 7.354, 5.923], [8.516, 5.862, 6.193], [6.649, 0.308, 10.569], [4.952, 2.414, 6.427], [7.021, 2.01, 12.975], [9.152, 8.893, 6.351], [4.192, 6.049, 5.922], [2.104, 0.169, 5.278], [2.278, 7.878, 5.236], [9.487, 4.816, 5.332], [2.843, 1.913, 10.024], [1.456, 9.188, 12.049], [5.515, 5.344, 6.595], [2.284, 7.912, 8.319], [5.312, 9.871, 10.262], [2.138, 6.531, 7.496], [2.01, 1.713, 7.466], [9.036, 10.413, 8.957], [1.891, 7.796, 11.337], [0.662, 5.106, 11.03], [7.736, 2.994, 10.235], [3.814, 0.082, 8.346], [1.738, 9.137, 7.422], [10.45, 5.383, 9.605], [5.961, 3.214, 13.21], [5.387, 6.342, 10.693], [6.254, 7.621, 15.655], [6.967, 7.466, 14.162], [0.465, 4.179, 5.757], [3.65, 2.209, 5.48], [7.563, 8.907, 13.883], [6.945, 10.323, 23.367], [1.697, 3.312, 23.384], [6.673, 5.049, 19.25], [1.698, 10.316, 23.372], [4.141, 6.809, 23.433], [5.285, 8.578, 18.843], [5.57, 3.312, 21.892], [9.385, 3.316, 23.43], [6.945, 3.319, 23.36], [0.325, 10.317, 21.9], [9.386, 6.819, 23.424], [6.523, 5.198, 17.279], [8.189, 3.347, 18.898], [0.94, 8.581, 17.947], [0.142, 10.552, 19.75], [6.556, 1.599, 19.079], [9.958, 4.863, 18.741], [1.697, 6.819, 23.382], [4.141, 3.307, 23.428], [0.327, 3.318, 21.909], [1.847, 6.934, 18.359], [0.25, 3.288, 19.854], [9.71, 5.067, 21.615], [3.85, 0.963, 16.502], [1.734, 8.564, 21.42], [4.223, 4.805, 15.536], [1.908, 0.319, 16.305], [0.114, 2.514, 17.362], [6.982, 8.566, 21.415], [0.298, 9.35, 16.293], [9.708, 8.568, 21.609], [3.711, 7.499, 18.174], [1.736, 5.069, 21.427], [8.24, 8.567, 22.997], [2.989, 1.559, 23.005], [9.854, 1.656, 19.028], [5.633, 6.716, 19.78], [6.983, 5.074, 21.411], [0.46, 1.91, 15.444], [4.14, 10.309, 23.431], [9.629, 0.41, 15.982], [9.386, 10.317, 23.423], [8.236, 1.567, 22.994], [6.98, 1.568, 21.409], [3.292, 2.644, 17.473], [6.955, 8.297, 17.98], [9.709, 1.57, 21.61], [4.454, 1.56, 21.609], [0.277, 6.585, 19.665], [1.962, 3.428, 14.962], [4.459, 5.063, 21.618], [2.989, 8.559, 23.006], [5.535, 3.334, 19.725], [4.114, 3.574, 13.936], [8.237, 5.067, 22.997], [2.605, 4.331, 16.563], [5.571, 10.313, 21.898], [8.341, 6.158, 18.926], [9.491, 5.29, 16.809], [7.983, 6.251, 14.586], [1.733, 1.572, 21.421], [4.457, 8.561, 21.615], [5.523, 10.429, 19.696], [6.947, 6.818, 23.376], [8.188, 0.587, 18.566], [0.328, 6.818, 21.906], [5.576, 6.813, 21.903], [2.992, 5.06, 23.011], [7.867, 6.662, 16.814], [5.929, 1.548, 17.212], [9.71, 3.086, 14.637], [1.656, 4.859, 18.327], [7.356, 10.068, 15.94], [4.223, 1.627, 14.7], [1.025, 6.517, 11.829], [2.836, 3.176, 19.779], [10.312, 5.397, 14.266], [9.082, 8.321, 16.586], [1.052, 0.589, 13.712], [0.089, 1.776, 11.721], [4.664, 9.625, 16.94], [7.489, 1.446, 14.372], [2.042, 6.383, 16.351], [3.906, 7.645, 15.637], [10.396, 4.219, 12.074], [9.098, 8.639, 19.27], [5.644, 7.169, 13.201], [3.961, 0.336, 12.458], [7.721, 3.31, 16.061]]}, "run_times": ["melt and quench of 2 cells with the learned potential PET-MAD, 64 runs (161 atoms): 2,054 to 5,359 s each on 4 vCPUs (AMD EPYC, Intel Xeon).", "r²SCAN relaxation, 128 runs (161 atoms): 134 to 1,491 s each on 16 vCPUs (AMD EPYC, Intel Xeon).", "HSE06 single point, 4 runs (161 atoms): 350 to 534 s each on 16 vCPUs (AMD EPYC)."]}